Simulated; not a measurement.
{"formula": "V6Cr5Ir", "space_group": "Immm", "property": "Mössbauer parameters", "of": {"nucleus": "193Ir"}, "method": {"name": "r²SCAN", "program": "dft", "known_error": "These runs use the DFT code's usual PAW data, as the ground state did."}, "notes": ["The hyperfine field rests on the calculated magnetic order, leaves out its orbital and dipolar parts, which can be as large, and isn't given as a value. It has hardly been tested at this nucleus, and may be several times off.", "Spin–orbit coupling is left out, which can move the gradients at and beside Ir. In our tests it moved some heavy elements' by next to nothing, and Bi's in Bi₂Se₃ by over half.", "The gradients are those of the magnetic state, whose order, uneven filling of the orbitals or slight distortion can give a site a gradient or an asymmetry that the structure's symmetry forbids.", "The remaining notes are on the crystal's structure and ground state.", "r²SCAN puts the magnetic metals Cr, Fe and Co too low in energy beside many of their compounds, so one that has been made can seem unstable, most of all where that element is among its competing phases.", "r²SCAN can give a metal moments that are too large, or that the real one lacks, and can choose the wrong order."], "values": {"sites": {"Ir": {"isomer_shift_mm_per_s": 2.16, "quadrupole_splitting_mm_per_s": 0.41, "Vzz_1e21_V_per_m2": 2.61, "asymmetry": 0.21, "Vzz_axis": "along b", "contact_hyperfine_field_T": null}}}, "structure": {"cell": {"a": 4.184, "b": 5.913, "c": 12.477}, "sites": [["V", "4g", 0, 0.2429, 0], ["V", "8l", 0, 0.2532, 0.3309], ["Cr", "2b", 0, 0.5, 0.5], ["Cr", "4i", 0, 0, 0.1667], ["Cr", "4j", 0.5, 0, 0.3339], ["Ir", "2c", 0.5, 0.5, 0]], "relaxed_in": "r²SCAN", "starting_structure": "a calculated one from the Alexandria database"}, "ground_state": {"method": "r²SCAN", "program": "dft", "energy_above_hull_meV_per_atom": 34, "magnetic_order": "ferrimagnetic"}, "notes_on_the_results": {"notes": ["The parameters are for atoms at rest. Velocities are for the γ ray of 73 keV. The splitting has the sign of eQVzz, for the ground level's tabulated quadrupole moment Q of +751 mb (Stone, IAEA, INDC(NDS)-0833, 2021).", "At Ir, a coarser mesh of k-points changes the quadrupole splitting by 0.04 mm/s.", "At Ir the calculation gives a contact hyperfine field of +27.9 T, counted as positive along the crystal's net spin moment.", "By Löwdin's projections in the DFT code, Ir's d orbitals hold 7.89 electrons, and dxy + dx²−y² − (dxz + dyz)/2 − dz² is +0.02, with z along the axis of Vzz. These counts move charge from anions to cations, so they compare only between sites with like neighbours, and to about 0.03 electron. A positive imbalance makes Vzz more positive, but uneven p orbitals, which aren't counted, often outweigh it.", "The isomer shift is against Ir metal, from the density at the nucleus by a straight line that is fitted to the measured shifts of 7 sites. So few sites make the known error itself unsure, and five of them are complex ions, which we calculated in salts of our own choice."]}, "run_times": {"this_property": ["r²SCAN single point with electric field gradients (12 atoms, 1,125 k-points, spin-polarised): 70 s on 16 vCPUs (Intel Xeon).", "r²SCAN single point with electric field gradients on a coarser k-mesh as a check (12 atoms, 560 k-points, spin-polarised): 75 s on 4 vCPUs (Intel Xeon).", "r²SCAN single point (12 atoms, 560 k-points, spin-polarised): 62 s on 16 vCPUs (AMD EPYC).", "Together these used 40 vCPU-minutes."]}}